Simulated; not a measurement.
{"formula": "YbGa2Ge3", "space_group": "Cmc2_1", "property": "orbital make-up of the electronic states", "method": {"name": "r²SCAN, with Löwdin's projections of the states", "program": "our DFT code", "known_error": "In our tests on 61 crystals, our DFT code and VASP agreed within 0.05 eV on a centre and 1 point on a share nine times in ten, but another choice of orbitals often changes a share by 10 to 60% of itself, and typically moves a centre by 0.1 eV, or by 0.3 for an early metal's d and 0.7 for a metal's p."}, "notes": ["Our DFT code projects the states on free atoms' orbitals, made orthogonal by Löwdin's method, and our own script averages over energy, so counts and shares are approximate.", "A shell's centre is the mean energy of the middle 80% of its filled states, over all its element's atoms, and its marks are the means around their 10% and 90% points. Its count includes its share of the bonds, so a formally empty shell has one too.", "Energies are from the Fermi level, and states are counted down to −12 eV, or −17 for Yb 5d, Ga 4s, Ga 4p, Ge 4s and Ge 4p. A shell may have gaps between its marks, so its centre is a mean and needn't be a level. Weight in a distant band can pull a mark far out, and the centre too.", "Densities of states are of both spins, and are converged to about 5%, except beside narrow peaks and in dips. Those at the Fermi level are averaged over about 0.1 eV, so beside a steep edge they take in its tail.", "The rest of the states lies in shells that aren't named, such as most elements' outer s, or in no orbital, as between the atoms. Most metals' empty p shells aren't projected on, so their neighbours' counts and shares take in part of that weight.", "The d shell of Yb is wide enough to take in part of the neighbours' states, so its weight in the filled states and at the Fermi level can be too high.", "These states are calculated without spin–orbit coupling, which would split Yb 4f.", "The remaining notes are on the crystal's structure and ground state.", "r²SCAN binds trivalent Yb too weakly, by about 0.6 eV for each Yb atom beyond its usual error, and divalent YbCl₂ by 0.4, in our tests against measurement. It also puts Yb's filled 4f levels too high, which narrows the gap of a compound of divalent Yb or closes it."], "values": {"filled_shells": {"Yb 5d": {"electrons_per_atom": 1.7, "centre_eV": -4.92, "lower_mark_eV": -10.6, "upper_mark_eV": -1.2}, "Yb 4f": {"electrons_per_atom": 13.8, "centre_eV": -0.33, "lower_mark_eV": -0.4, "upper_mark_eV": -0.3}, "Ga 4s": {"electrons_per_atom": 1.0, "centre_eV": -7.33, "lower_mark_eV": -11.1, "upper_mark_eV": -3.5}, "Ga 4p": {"electrons_per_atom": 2.0, "centre_eV": -4.17, "lower_mark_eV": -10.1, "upper_mark_eV": -1.4}, "Ge 4s": {"electrons_per_atom": 1.2, "centre_eV": -9.2, "lower_mark_eV": -11.7, "upper_mark_eV": -4.5}, "Ge 4p": {"electrons_per_atom": 2.8, "centre_eV": -3.53, "lower_mark_eV": -7.9, "upper_mark_eV": -1.4}}, "states_at_the_fermi_level_per_eV_per_atom": 0.18, "mean_states_per_eV_per_atom_in_ranges_from_the_fermi_level": {"−1.5 to 0 eV": 1.7, "−0.3 to 0 eV": null, "0 to 0.3 eV": 0.11, "0 to 1.5 eV": 0.34}, "shares_at_the_fermi_level_percent": {"Yb 4f": 46, "Ge 4p": 22, "Yb 5d": 13, "Ga 4p": 11, "Ge 4s": 4, "Ga 4s": 2, "the rest": 2}, "states_at_the_fermi_level_per_eV_per_atom_of_its_element": {"Yb 5d": 0.14, "Yb 4f": 0.5, "Ga 4s": 0.008, "Ga 4p": 0.061, "Ge 4s": 0.015, "Ge 4p": 0.08}}, "structure": {"cell": {"a": 4.178, "b": 23.065, "c": 10.66}, "sites": [["Yb", "4a", 0, 0.0181, 0], ["Yb", "4a", 0, 0.301, 0.1845], ["Ga", "4a", 0, 0.1136, 0.4989], ["Ga", "4a", 0, 0.1511, 0.1271], ["Ga", "4a", 0, 0.2505, 0.8713], ["Ga", "4a", 0, 0.4852, 0.7454], ["Ge", "4a", 0, 0.0697, 0.2769], ["Ge", "4a", 0, 0.1406, 0.8938], ["Ge", "4a", 0, 0.222, 0.4787], ["Ge", "4a", 0, 0.294, 0.6587], ["Ge", "4a", 0, 0.4129, 0.3333], ["Ge", "4a", 0, 0.4281, 0.0945]], "relaxed_in": "r²SCAN", "starting_structure": "a measured one from the Crystallography Open Database"}, "ground_state": {"method": "r²SCAN", "program": "our DFT code", "energy_above_hull_meV_per_atom": 0, "magnetic_order": "none"}, "notes_on_the_results": {"notes": ["No mean is given from −0.3 to 0 eV, since so many states lie near the range's far end that the table's steps of 0.05 eV, with a slight error in the Fermi level, could change it by over a tenth.", "Within 1.5 eV of the Fermi level the density of states, per eV and atom and averaged over about 0.1 eV, is highest (10.64) at −0.35 eV. It stays above half of that from −0.42 to −0.23 eV. Within 1.5 eV of the Fermi level it is lowest (0.079) at −0.65 eV."]}, "run_times": {"this_property": ["Our DFT code, r²SCAN single point with density of states (24 atoms, 324 k-points, 1,792-point k-mesh for the density of states): 18 min on 16 vCPUs (Intel Xeon)."]}}